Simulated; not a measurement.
{"material": "rutile TiO₂ with 1 Ga for Ti and 1 P for Ti in 8 formula units, in the lowest arrangement found, stress-free", "wanted": "its permittivity, soft modes and gap, as a capacitor's dielectric", "series": ["rutile TiO₂ with 1 M for Ti and 1 P for Ti in 8 formula units, in the lowest arrangement found, stress-free: M changes", "rutile TiO₂ with 1 Ga for Ti in 8 formula units, made neutral, in the lowest arrangement found, stress-free: what makes it neutral changes", "rutile TiO₂ with 1 Ga for Ti and 1 M for Ti in 8 formula units, in the lowest arrangement found, stress-free: M changes", "rutile TiO₂ with n times 1 Ga for Ti and 1 P for Ti, in the lowest arrangement found, stress-free: the share changes"], "method": "Plane-wave PAW DFT in VASP 6.6.1 (a patched build, r10 and r13), at 0 K and without spin, in a neutral periodic cell, Ti₆GaPO₁₆. It has a cutoff of 600 eV, mostly the GW potentials, a correction for Pulay stress, and 16 k-points, moved a quarter of a step off Γ. The learned potential PET-MAD relaxed all 4 distinct arrangements of the added and missing atoms. It then searched for distortions from 37 shaken starts, and PBEsol relaxed its lowest 3 minima and went on from the lowest. Each functional relaxed the atoms and the lattice itself, and went on downhill wherever a vibration at Γ was unstable, alone or with a strain, whose stiffness was taken from the learned potential. So only distortions with this cell's period were tried. Force constants are by central differences: along all 69 directions in PBEsol, and along the soft and polar ones (11 in r²SCAN+rVV10 and 11 in the LDA) in the others, with PBEsol's between the rest. Optical permittivities and Born charges are by perturbation theory, which VASP doesn't have for meta-GGAs. So each permittivity that is labelled r²SCAN+rVV10 has that functional's structure and forces, but PBEsol's optical part and Born charges on that structure. For fields of 1 MV/cm, the atoms are relaxed at fixed strain under the field's forces on their zero-field Born charges, with the symmetry that the field leaves. Gaps are on a finer mesh through Γ. A hybrid's is for the r²SCAN+rVV10 structure, as PBEsol's gap there plus the hybrid's change from it on a coarse mesh. The dielectric-dependent hybrid is PBE0 with its share of exact exchange set to 1 over PBEsol's mean optical permittivity there. In r²SCAN+rVV10 the force on an atom of Ga has a numerical ripple as it crosses the real-space grid. That was measured by sliding the whole crystal rigidly, at one k-point, and taken off the force constants, though some of it remains in the structure and in the values in a field. ", "definitions": "Permittivities are relative and at fixed strain, for one domain with classical ions at 0 K, and have no part from moving walls, hopping defects or carriers. a, b and c are the conventional axes of the ideal rutile structure, as this cell deforms them. Where it shears them, values along a, b and c are along the three perpendicular directions that lie nearest to them. A mean is a third of the trace. A numerical range is for every force constant being 0.1 eV/Å² stiffer or softer, and a permittivity is given as over a value where a direction that carries a dipole is too flat to resolve. The permittivity between two fields is the change in electric displacement over the change in field, each applied to the relaxed cell. An axis's soft mode is the lowest transverse vibration that gives at least a tenth of the ions' permittivity along it, or else the one that gives most. Where several give about a tenth, a slight change in the forces can change which that is. A negative frequency is an imaginary one. A polar distortion is one that allows a polarisation which the ions on their ideal sites wouldn't, and may be only a dopant's off-centring. Shifts are from the nearest ideal sites, less the anions' mean shift. Their polarisation has no part from the electrons, and includes that of the atoms that move around a dopant or vacancy, which isn't ferroelectricity. Space groups hold within 0.012 Å, and coordinations are Hoppe's effective ones. A cell's framework is the bonds of the cations on Ti's sites, up to 1.3 times each one's mean length. The cell counts as its phase while it keeps most of the ideal framework's bonds, gains few others, and keeps roughly its shape, so it may be tilted, distorted, or rebuilt around a dopant.", "known_errors": ["Against measurements, where the first method is judged by marks that were set beforehand. In these checks alone, a cell with any polar distortion counts as having a 1/ε of 0, since none of the measured crystals is ferroelectric.", "1/ε of rutile, anatase, SnO₂ and GeO₂ at room temperature, in r²SCAN+rVV10, PBEsol and the LDA: 7 values are off by a mean 27%, 31% and 21%, or with signs −23%, −31% and −19% (mark 20%). That misses.", "1/ε of rutile, titanates and BaZrO₃ under 50 K, in r²SCAN+rVV10, PBEsol and the LDA: 6 values are off by a mean 32%, 49% and 31%, or with signs −27%, −49% and −2.7% (mark 20%). That misses.", "1/ε between undoped oxides or their axes, in r²SCAN+rVV10, PBEsol and the LDA: 20 changes are off by 23%, 24% and 26% of their mean size (mark 50%); the sign is right in 20, 20 and 20 of 20 (mark 80%). That passes. Scored again afterwards, with each polar cell's own permittivity: 20 changes are off by 24%, 26% and 26% of their mean size; the sign is right in 20, 19 and 20 of 20.", "1/ε with doping or alloying, in rutile, perovskites and MgO, where Al in rutile has only a sign, in r²SCAN+rVV10, PBEsol and the LDA: 7 changes are off by 132%, 122% and 136% of their mean size (mark 50%); the sign is right in 8, 5 and 7 of 10 (mark 80%). That misses. Scored again afterwards, with each polar cell's own permittivity: 7 changes are off by 62%, 72% and 63% of their mean size; the sign is right in 8, 6 and 7 of 10.", "SrTiO₃'s permittivity between ±1 MV/cm at room temperature, from a fit that is probably extrapolated, and which of two directions in rutile a field lowers more, in r²SCAN+rVV10, PBEsol and the LDA: 1 value is off by 39%, 54% and 17%, or with signs 39%, 54% and 17% (mark 30%); the sign is right in 1, 1 and 1 of 1 (mark 100%). That misses.", "Undoped oxides' soft modes at room temperature, in r²SCAN+rVV10, PBEsol and the LDA: 11 values are off by a mean 17%, 27% and 15%, or with signs −14%, −27% and −9% (mark 15%). That misses.", "Undoped oxides' lattice constants at room temperature, in r²SCAN+rVV10, PBEsol and the LDA: 12 values are off by a mean 0.2%, 0.3% and 1.2%, or with signs −0.2%, −0.3% and −1.2% (mark 0.5%). That passes.", "Undoped oxides' optical permittivity, which for the first method is PBEsol's on its structure, in r²SCAN+rVV10, PBEsol and the LDA: 7 values are off by a mean 15%, 16% and 15%, or with signs 15%, 16% and 15% (mark 10%). That misses.", "Undoped oxides' gaps, mostly optical ones, in HSE06, the dielectric-dependent hybrid, r²SCAN+rVV10, PBEsol and the LDA: 18 values are off by a mean 8%, 6%, 29%, 42% and 40%, or with signs −2.6%, 3.0%, −29%, −42% and −40% (mark 10%); 11 changes are off by 38%, 20%, 38%, 48% and 43% of their mean size (mark 50%); the sign is right in 10, 11, 10, 9 and 10 of 11 (mark 80%). That passes.", "Undoped rutile TiO₂ is much too soft here. Its permittivity in r²SCAN+rVV10 is about 270 along a and 440 along c, against a measured 90 and 167 at room temperature, and 115 and 251 at 4 K (Samara and Peercy). So it probably turns polar too readily with strain or dopants. In PBEsol even the stress-free crystal distorts, by its vibration at (½, ½, ¼), which the real one doesn't.", "A ferroelectric cell's permittivity is that of one frozen domain. So a dopant or strain that makes it more polar can lower it here, and yet raise it at room temperature, by bringing the Curie point nearer. No such permittivity has a check against measurements.", "A finer k-mesh moved a soft mode's force constant by up to 0.1 eV/Å² in rutile, anatase and SrTiO₃, which is about 3% of a permittivity of 100, and 30% of one of 1,000. Equivalent axes can differ by as much. Four cases were repeated whole on finer meshes, which moved their gaps by under 1%.", "In the first 63 repeats in Quantum ESPRESSO, with other potentials, PBEsol's 1/ε differed by a median 3%. Soft crystals differed more: KTaO₃'s permittivity was about 330 here and 2,500 there, and BaO's 109 and 75.", "A doped cell is one arrangement, and not an average over them. So the arrangement, and the cell's shape, can decide the sign of a change, and of a trend with the share.", "The learned potential slightly favours polar forms. Of the first 135 cells that were searched again from another seed, two ended lower, by 1 and 4 meV per formula unit. "], "doubts": ["Some of these results are doubtful; see the notes after them."], "static_permittivity_along_a_b_c": {"r²SCAN+rVV10": [104, 104, 66.9], "PBEsol": [80.6, 88.6, 81.0], "LDA": [78.8, 81.7, 70.4]}, "mean_static_permittivity": {"r²SCAN+rVV10": 91.4, "PBEsol": 83.4, "LDA": 77.0}, "principal_static_permittivities": {"r²SCAN+rVV10": [66.9, 73.5, 134], "PBEsol": [78.9, 82.4, 88.9], "LDA": [60.7, 68.4, 102]}, "optical_permittivity_along_a_b_c": {"PBEsol on the r²SCAN+rVV10 structure": [6.13, 6.13, 7.45], "PBEsol": [6.09, 6.08, 7.44], "LDA": [6.22, 6.22, 7.48]}, "along b (the most polarisable axis in PBEsol)": {"static_permittivity's_numerical_range": {"r²SCAN+rVV10": [89.8, 153], "PBEsol": [84.1, 94.0], "LDA": [75.2, 96.4]}, "permittivity_between_fields_of_±1_MV_per_cm": {"r²SCAN+rVV10": 85.5, "PBEsol": 102, "LDA": 82.4}, "polarisation_gained_in_each_field_uC_per_cm2": {"r²SCAN+rVV10": [7.49, 7.47], "PBEsol": [7.14, 10.72], "LDA": [6.14, 8.26]}, "energy_stored_in_each_field_J_per_cm3": {"r²SCAN+rVV10": [3.49, 3.51], "PBEsol": [3.45, 4.0], "LDA": [2.97, 3.09]}}, "soft_mode_along_a_b_c_per_cm": {"r²SCAN+rVV10": [32, 32, 144], "PBEsol": [83, 83, 133], "LDA": [37, 37, 141]}, "its_share_of_the_ions'_permittivity": {"r²SCAN+rVV10": [0.28, 0.28, 0.34], "PBEsol": [0.13, 0.38, 0.37], "LDA": [0.15, 0.16, 0.26]}, "the_cell's_lowest_and_highest_optical_vibration_per_cm": {"PBEsol": [56, 883]}, "gap_eV": {"r²SCAN+rVV10": 2.42, "PBEsol": 2.07, "LDA": 2.02, "HSE06": 3.65, "dielectric-dependent hybrid": 3.46}, "dielectric-dependent_hybrid's_share_of_exact_exchange": 0.152, "space_group": {"r²SCAN+rVV10": "Cm, with a polar distortion", "PBEsol": "P1, with a polar distortion", "LDA": "P1, with a polar distortion"}, "a_b_c_A": {"r²SCAN+rVV10": [4.569, 4.569, 2.902], "PBEsol": [4.577, 4.579, 2.897], "LDA": [4.526, 4.527, 2.878]}, "angles_deg": {"r²SCAN+rVV10": [90.0, 90.0, 91.4], "PBEsol": [90.0, 90.1, 91.3], "LDA": [90.0, 90.0, 91.1]}, "volume_per_formula_unit_A3": {"r²SCAN+rVV10": 30.27, "PBEsol": 30.35, "LDA": 29.48}, "mean_polar_shift_of_Ti_along_a_b_c_A": {"r²SCAN+rVV10": [0.019, -0.019, -0.027], "PBEsol": [0.028, -0.006, -0.029], "LDA": [0.023, -0.01, -0.026]}, "polarisation_of_the_ions'_shifts_by_formal_charges_uC_per_cm2": {"r²SCAN+rVV10": 16.4, "PBEsol": 16.0, "LDA": 14.9}, "saddles_that_it_left": {"PBEsol": ["Cm, with a vibration of 36i per cm, for a gain of 0.10 meV per formula unit"]}, "what_explains_them_in_r²SCAN+rVV10": {"by_element": {"Ti": {"mean_bond_A": 1.939, "shortest_bond_A": 1.833, "coordination": 5.7, "largest_shift_A": 0.11, "mean_PBEsol_born_charge_along_a_b_c_e": [5.56, 5.56, 7.16]}, "P": {"mean_bond_A": 1.663, "shortest_bond_A": 1.585, "coordination": 4.9, "largest_shift_A": 0.33, "mean_PBEsol_born_charge_along_a_b_c_e": [5.26, 5.26, 5.44]}, "Ga": {"mean_bond_A": 1.981, "shortest_bond_A": 1.961, "coordination": 6.0, "largest_shift_A": 0.08, "mean_PBEsol_born_charge_along_a_b_c_e": [3.71, 3.71, 4.14]}, "O": {"largest_shift_A": 0.26, "mean_PBEsol_born_charge_along_a_b_c_e": [-2.64, -2.64, -3.28]}}, "framework's_bonds": {"ideal": 48, "lost": 1, "new": 0}, "valence_edge": {"over_the_mean_potential_at_the_oxygen_cores_eV": 122.87, "elements'_shares": {"O": 0.97}}, "conduction_edge": {"over_the_mean_potential_at_the_oxygen_cores_eV": 125.29, "elements'_shares": {"Ti": 0.9, "O": 0.09}}}, "changes": {"from": "rutile TiO₂, stress-free", "1000 over the mean static permittivity": {"r²SCAN+rVV10": 7.8, "PBEsol": 9.9, "LDA": 8.9, "methods_agree_on_the_sign": "yes"}, "the permittivity between fields of ±1 MV/cm along the most polarisable axis": {"r²SCAN+rVV10": -218.5, "PBEsol": -313.0, "LDA": -189.6, "methods_agree_on_the_sign": "yes"}, "the gap, in eV": {"r²SCAN+rVV10": 0.21, "PBEsol": 0.2, "LDA": 0.18, "HSE06": 0.25, "dielectric-dependent hybrid": 0.46, "methods_agree_on_the_sign": "yes"}}, "r²SCAN+rVV10_structure": {"cell_A": [[4.514, 4.514, 0.0], [4.623, -4.623, -0.002], [-4.567, 0.053, -5.802]], "fractional_positions": {"Ti": "0.3824 0.8710 0.7648; 0.1275 0.6337 0.2550; 0.2539 0.2506 0.5079; 0.0016 0.0152 0.0032; 0.7456 0.7577 0.4912; 0.4976 0.4858 0.9951", "P": "0.8743 0.4214 0.7487", "Ga": "0.6310 0.1293 0.2620", "O": "0.3738 0.1723 0.7476; 0.3739 0.5697 0.7479; 0.0508 0.7413 0.4919; 0.4411 0.7413 0.4919; 0.1275 0.3215 0.2549; 0.1295 0.9321 0.2590; 0.1572 0.4830 0.9589; 0.8732 0.0503 0.7465; 0.8740 0.6635 0.7480; 0.5901 0.2737 0.5398; 0.9497 0.2737 0.5398; 0.6190 0.4228 0.2379; 0.3038 0.9970 0.0035; 0.6997 0.9970 0.0035; 0.6211 0.8129 0.2421; 0.8017 0.4830 0.9589"}}, "notes_on_the_results": {"doubts": ["In r²SCAN+rVV10 a vibration that carries a dipole is so soft that the static permittivity along b (the most polarisable axis in PBEsol) is uncertain by more than 20%.", "The functionals end in different space groups, which adds to their differences.", "In PBEsol a field of 1 MV/cm seems to switch the cell to another polarisation or form, which may even lie slightly lower, so the permittivity between the fields includes that jump, and may not be reversible.", "In r²SCAN+rVV10, PBEsol and the LDA the cell is polar, so its permittivity may be a frozen ferroelectric's, and far from that at room temperature."]}, "run_times": ["a search with the learned potential PET-MAD, 3 runs (24 atoms): 73 to 140 s each on 16 vCPUs (AMD EPYC, Intel Xeon).", "PBEsol relaxation in VASP, 17 runs (24 atoms): 68 to 357 s each on 16 vCPUs (AMD EPYC, Intel Xeon).", "PBEsol forces on displaced atoms in VASP, 26 runs (24 atoms): 515 to 1,406 s each on 16 vCPUs (AMD EPYC, Intel Xeon).", "r²SCAN+rVV10 relaxation in VASP, 7 runs (24 atoms): 438 to 1,696 s each on 16 vCPUs (AMD EPYC, Intel Xeon).", "PBEsol permittivity and Born charges by perturbation theory in VASP, 3 runs (24 atoms): 563 to 1,046 s each on 16 vCPUs (AMD EPYC).", "r²SCAN+rVV10 forces on displaced atoms in VASP, 10 runs (24 atoms): 620 to 1,486 s each on 16 vCPUs (AMD EPYC, Intel Xeon).", "r²SCAN+rVV10 forces on a crystal that slides across the grid in VASP, 3 runs (24 atoms): 296 to 948 s each on 16 vCPUs (AMD EPYC).", "LDA relaxation in VASP, 5 runs (24 atoms): 62 to 356 s each on 16 vCPUs (AMD EPYC).", "LDA forces on displaced atoms in VASP, 7 runs (24 atoms): 63 to 632 s each on 16 vCPUs (AMD EPYC, Intel Xeon).", "r²SCAN+rVV10 relaxation under constant forces in VASP, 4 runs (24 atoms): 1,296 to 1,829 s each on 16 vCPUs (AMD EPYC).", "r²SCAN+rVV10 levels on a fine mesh in VASP (24 atoms): 543 s on 16 vCPUs (AMD EPYC).", "PBEsol relaxation under constant forces in VASP, 2 runs (24 atoms): 245 to 1,051 s each on 16 vCPUs (AMD EPYC).", "PBEsol levels on a fine mesh in VASP, 5 runs (24 atoms): 175 to 395 s each on 16 vCPUs (AMD EPYC, Intel Xeon).", "LDA permittivity and Born charges by perturbation theory in VASP (24 atoms): 748 s on 16 vCPUs (Intel Xeon).", "LDA relaxation under constant forces in VASP, 2 runs (24 atoms): 251 to 417 s each on 16 vCPUs (AMD EPYC).", "LDA levels on a fine mesh in VASP (24 atoms): 254 s on 16 vCPUs (AMD EPYC).", "HSE06 single point in VASP, 4 runs (24 atoms): 567 to 652 s each on 32 vCPUs (AMD EPYC, Intel Xeon).", "dielectric-dependent hybrid single point in VASP (24 atoms): 564 s on 32 vCPUs (AMD EPYC).", "a search with the learned potential PET-MAD (24 atoms): 151 s on 32 vCPUs (AMD EPYC)."]}